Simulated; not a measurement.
{"formula": "Na3Y3NpSe8", "space_group": "R-3m", "property": "magnetic ground state among collinear orders", "method": {"name": "r²SCAN+rVV10", "program": "dft", "known_error": "On compounds of Ce, Yb and the actinides in our tests, it told rightly whether a magnet has a net moment or is an antiferromagnet in 29 of 41, and gave moments to 30 of 43 that have no magnetic order."}, "notes": ["The moments are spins alone, and a site's is that within a sphere whose radius is about 0.4 of its atom's shortest bond.", "A label such as Se2 counts that element's sites, in the structure's order.", "The values with spin–orbit coupling rest on a further run, with no atom moved and the spins started along c. All the others leave it out. A small change in an actinide's spin doesn't show that the coupling matters little.", "A partly filled 5f shell has several states in r²SCAN, and a calculation can end in one that is up to 0.1 eV per atom above the lowest, with another gap and another ranking of the magnetic orders.", "The moments on neptunium are the spins alone, without the orbital moment, which opposes the spin and is usually as large or larger. The real moments on neptunium, and their order, may be quite different, or they may vanish.", "r²SCAN puts the filled 5f levels of neptunium too high and the empty ones too low, so the real gap may be much wider than r²SCAN's.", "With spin–orbit coupling a gap in r²SCAN+rVV10 is usually too narrow, so it needn't be nearer the real one than the gap without."], "caution": "Some of these results are doubtful; see the notes after them.", "structure": {"cell": {"a": 8.235, "c": 20.565}, "sites": [["Na", "9d", 0.5, 0, 0.5], ["Y", "9e", 0.5, 0, 0], ["Np", "3a", 0, 0, 0], ["Se", "6c", 0, 0, 0.2555], ["Se", "18h", 0.1653, 0.8347, 0.0767]], "relaxed_in": "r²SCAN+rVV10", "starting_structure": "a calculated one from the Alexandria database"}, "values": {"magnetic_order": "antiferromagnetic", "kind_of_order_is_decided_in_this_method": true, "net_moment_μB_per_formula_unit": 0.0, "site_moments_μB": {"Np": [3.06, -3.06], "Se2": [0.03, -0.03]}, "with_spin_orbit": {"sizes_of_spin_moments_μB": {"Np": 2.89}}, "without_it_on_the_same_k_points": {"sizes_of_spin_moments_μB": {"Np": 3.06}}, "list_of_orders": [{"order": "the ground state's order (spins opposed in 2/3 of the Np–Np pairs at 8.22 Å and 2/3 at 8.35 Å)", "energy_meV_per_magnetic_atom": -346}, {"order": "spins opposed in 2/3 of the Np–Np pairs at 8.22 Å and 1/3 at 8.35 Å", "energy_meV_per_magnetic_atom": -345}, {"order": "spins opposed in none of the Np–Np pairs at 8.22 Å and all at 8.35 Å", "energy_meV_per_magnetic_atom": -0.1}, {"order": "parallel spins", "energy_meV_per_magnetic_atom": 0}]}, "ground_state": {"method": "r²SCAN+rVV10", "program": "dft", "energy_above_hull_meV_per_atom": 25}, "notes_on_the_results": {"notes": ["By their coarse meshes of k-points, the list's energies can be several meV off.", "Spins are opposed in 2/3 of the Np–Np pairs at 8.23 Å and in 2/3 at 8.34 Å. The spins form alternating (012) layers, 5.9 Å apart. With its spins parallel, the net moment is 3.00 μB per formula unit, which counts the spin outside the spheres too.", "This is the lowest state found from six collinear starts. The list's distances and energies, per Np, are from rougher runs with fewer k-points, on the structure relaxed from parallel spins. With the two compared states relaxed and with the full k-points, this state lies 2.1 meV per Np below parallel spins. In the list, the states at −0.1 and 0 are metals.", "The starting structure's symmetry leaves electrons in a partly filled degenerate level, which this order's lower symmetry splits. Parallel spins weren't found with the same distortion, so the small difference between the two may hold more than a coupling of the spins.", "Spin–orbit coupling, which the search of orders leaves out, splits an f shell's levels by itself, so the real crystal may gain nothing by distorting.", "The list's differences are far larger than the final runs', so its states probably have other fillings of the orbitals, and those differences aren't couplings of the spins.", "The ground state's band edges weren't searched for again with spin–orbit coupling, so its gap with that may be too wide."]}}